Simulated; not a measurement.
{"formula": "YNiO3", "space_group": "Pnma", "property": "magnetic moments under pressure", "method": {"name": "r²SCAN+U (U = 2.4 eV on Ni), from cells of slightly less and more volume with the shape and atoms relaxed, at 0 K", "program": "dft", "known_error": "In our tests of r²SCAN on three strongly magnetic metals, the net moment's fall with pressure was within 12% of the measured one in two of them, but three times too small in YFe₂, and in 29 crystals whose d ln m/d ln V was 1 or more, another meta-GGA found no magnetic order in half, and typically differed by a factor of two in the rest."}, "notes": ["The remaining notes are on the crystal's structure and ground state.", "r²SCAN+U can choose the wrong magnetic order, or give one to a crystal that really has none."], "caution": "Some of these results are doubtful; see the notes after them.", "structure": {"cell": {"a": 5.541, "b": 7.398, "c": 5.18}, "sites": [["Y", "4c", 0.0748, 0.25, 0.4805], ["Ni", "4a", 0, 0, 0], ["O", "4c", 0.4717, 0.25, 0.6], ["O", "8d", 0.1946, 0.5501, 0.697]], "relaxed_in": "r²SCAN+U (U = 2.4 eV on Ni)", "starting_structure": "a calculated one from the Materials Project"}, "values": {"hydrostatic_bulk_modulus_GPa": 185}, "ground_state": {"method": "r²SCAN+U", "program": "dft", "energy_above_hull_meV_per_atom": 0, "magnetic_order": "ferromagnetic"}, "notes_on_the_results": {"notes": ["With 2% less and more volume (steps of 0.02 in ln V), and the shape and atoms relaxed, in the same magnetic order, the pressure changes by +3.88 and −3.52 GPa, which is a bulk modulus of 185 GPa. Each 1% of volume changes a by 0.41%, b by 0.27% and c by 0.32%.", "The integral of the spin density's size, which is 0.30 μB per atom, changes by −2.36% when squeezed and by +2.41% when stretched, so d ln m/d ln V is 1.19. The net moment doesn't change.", "Its elastic constants didn't settle whether the structure is mechanically stable, and these results are for it with its symmetry kept.", "The remaining notes are on the crystal's structure and ground state.", "The crystal comes out as a metal with its U, which suits insulators: a U favours moments, and an order of charges or orbitals that would open a gap can be missed."]}, "run_times": {"this_property": ["r²SCAN+U relaxation in a fixed cell, 8 runs (20 atoms, 420 k-points, spin-polarised): from 68 s (2 steps) to 4.5 min (5 steps) on 16 vCPUs, summing to 21 min."]}}